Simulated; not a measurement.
{"formula": "Ba3Fe3TaSi2O14", "space_group": "P321", "property": "relaxed structure and formation energy", "method": {"name": "r²SCAN+U (U = 2.5 eV on Fe)", "program": "dft", "known_error": "On oxides and halides with a U in our tests, it missed measured formation enthalpies by 0.03 eV per atom and volumes by 1% on average. Its competing phases and elements may have used any of our builds. Put on one zero, their energies agreed within 0.13 meV per atom in nine of ten, but about one magnetic run in fifty ended in another state."}, "notes": ["A learned potential took the relaxation's first steps, and DFT finished it. No distortion of lower symmetry was looked for, except any that an order of spins or orbitals brings, so the crystal may be unstable against one.", "The values with spin–orbit coupling rest on a further run, with no atom moved and the spins started along c. All the others leave it out.", "The hull is built from a list of measured and predicted phases of these elements, in the same method. Most of those were relaxed by a learned potential and then loosely by DFT, which in a few left the potential's cell as it was.", "The energies of the metals with a U, and of O₂, F₂ and Cl₂, each have a shift that is fitted to measured formation enthalpies.", "A label such as O1 counts that element's sites, in the structure's order.", "Our list of phases has no other structure of this formula, so none was compared.", "In our tests on oxides, the gap in r²SCAN with a U missed measured ones by 0.5 eV on average, and was about as often too wide as too narrow.", "r²SCAN+U can choose the wrong magnetic order, or give one to a crystal that really has none."], "caution": "Some of these results are doubtful; see the notes after them.", "values": {"formation_energy_eV_per_atom": -2.82, "energy_above_hull_meV_per_atom": 0, "band_gap_eV": 2.98, "gap_is_direct": false, "least_direct_gap_eV": 3.14, "density_g_per_cm3": 5.16, "volume_Å3_per_atom": 14.55, "magnetic_order": "ferrimagnetic", "kind_of_order_is_decided_in_this_method": false, "net_moment_μB_per_formula_unit": 5.0, "formation_energy_with_spin_orbit_eV_per_atom": -2.819, "band_gap_with_spin_orbit_eV": 2.97, "dimensions_of_bonding": 3, "is_polar": false, "nearest_neighbours_Å": {"Si–O": 1.6, "Fe–O": 1.87, "Ta–O": 1.99, "Ba–O": 2.68}, "neighbours": {"Ba": "8 O at 2.68 to 3.03 Å", "Fe": "4 O (2 at 1.87 and 2 at 1.91 Å) [FeO₄ tetrahedron, angles 105 to 129°]", "Ta": "6 O at 1.99 Å [TaO₆ octahedron]", "Si": "4 O (1 at 1.60 and 3 at 1.65 Å) [SiO₄ tetrahedron, angles 105 to 113°]", "O1": "1 Si at 1.60 Å and 3 Ba at 2.79 Å", "O2": "1 Fe at 1.87 Å, 1 Ta at 1.99 Å (Fe–O–Ta 124°) and 1 Ba at 2.68 Å", "O3": "1 Si at 1.65 Å, 1 Fe at 1.91 Å (Si–O–Fe 133°) and 2 Ba at 2.75 and 3.03 Å"}, "shortest_distances_of_other_pairs_Å": {"Fe–Si": 3.27, "Fe–Ta": 3.4, "Ba–Si": 3.57, "Ba–Ta": 3.71, "Fe–Fe": 3.75, "Ba–Fe": 3.77}, "lowest_mixture_of_other_formulas": [{"formula": "BaSiO3", "space_group": "C2/c", "share_of_atoms": 0.368, "formation_energy_eV_per_atom": -3.331, "structure_is_from": "the Materials Project"}, {"formula": "Fe2O3", "space_group": "R-3c", "share_of_atoms": 0.268, "formation_energy_eV_per_atom": -1.703, "structure_is_from": "the Materials Project"}, {"formula": "Ba2FeTaO6", "space_group": "Fm-3m", "share_of_atoms": 0.234, "formation_energy_eV_per_atom": -3.003, "structure_is_from": "the Materials Project"}, {"formula": "Ba3Ta6Si4O26", "space_group": "P-62m", "share_of_atoms": 0.13, "formation_energy_eV_per_atom": -3.33, "structure_is_from": "the Materials Project"}], "energy_above_that_mixture_meV_per_atom": -1}, "structure": {"cell": {"a": 8.58, "c": 5.248}, "sites": [["Ba", "3e", 0.4321, 0, 0], ["Fe", "3f", 0.7477, 0, 0.5], ["Ta", "1a", 0, 0, 0], ["Si", "2d", "1/3", "2/3", 0.5231], ["O", "2d", "1/3", "2/3", 0.2187], ["O", "6g", 0.101, 0.2158, 0.2233], ["O", "6g", 0.177, 0.7017, 0.6473]], "relaxed_in": "r²SCAN+U (U = 2.5 eV on Fe)", "before_relaxation": {"source": "a calculated one from the Materials Project", "space_group": "P321", "cell": {"a": 8.66, "c": 5.315}, "sites": [["Ba", "3e", 0.4334, 0, 0], ["Fe", "3f", 0.7491, 0, 0.5], ["Ta", "1a", 0, 0, 0], ["Si", "2d", "1/3", "2/3", 0.522], ["O", "2d", "1/3", "2/3", 0.2176], ["O", "6g", 0.1, 0.2151, 0.2234], ["O", "6g", 0.1775, 0.7027, 0.6456]]}}, "measured": ["The measured Weiss temperature is −160 K, from the magnetic susceptibility (Marty et al., arXiv:0903.4950, 2009)."], "notes_on_the_results": {"notes": ["Through its 8 O, Ba shares edges with 4 Ba, 1 Ta and 2 Si, and corners with 6 Fe and 2 Si. Through its 4 O, Fe shares corners with 6 Ba, 2 Ta and 2 Si. Through its 6 O, Ta shares edges with 3 Ba, and corners with 6 Fe. Through its 4 O, Si shares edges with 3 Ba, and corners with 3 Ba and 3 Fe.", "The formation energy is relative to bcc Ba, Fe's fitted energy, bcc Ta, diamond Si and O₂'s fitted energy.", "The relaxed crystal is itself among the listed phases, one from the Materials Project, and the Materials Project or the COD lists a sample in its space group.", "The magnetic order is undecided, since most of the net moment is that of Fe spins, alone or in chains or layers, on which the other spins' couplings largely cancel, and no order was obtained that differs only in that these alternate.", "A non-collinear magnetic order, of which none was calculated, is likely to be lower.", "Occupations of the d shells' natural orbitals, out of 1 for each spin, with U = 2.5 eV on Fe: Fe, majority 1.00 × 2, 0.99 × 3 and minority 0.23, 0.20, 0.17, 0.11 × 2.", "The band gap runs from the top of the valence bands at L in the majority spin to the bottom of the conduction bands at M in the other. The least direct gap within one spin lies at L."]}, "run_times": {"relaxation_and_ground_state": ["The learned potential PET-OMat, first guess at the structure, which DFT may not use (23 atoms): 12 s on 4 vCPUs (AMD EPYC).", "r²SCAN+U single point, 6 runs (23 atoms): from 17 s (36 k-points, light settings) to 30 s (36 k-points, spin-polarised) on 4 vCPUs (AMD EPYC), summing to 2.5 min.", "r²SCAN+U single point, 10 runs (spin-polarised): from 15 s (46 atoms, 18 k-points, light settings) to 66 s (46 atoms, 72 k-points) on 16 vCPUs (AMD EPYC), summing to 5.6 min.", "r²SCAN+U relaxation (23 atoms, 36 k-points, spin-polarised, 6 steps): 21 s on 16 vCPUs (AMD EPYC).", "r²SCAN+U single point with band energies, 4 runs (23 atoms, spin-polarised): from 19 s (36 k-points, bands at 18 k-points) to 82 s (144 k-points, bands at 103 k-points) on 16 vCPUs (AMD EPYC), summing to 3.8 min.", "r²SCAN+U+SOC single point with band energies (23 atoms, 36 k-points, bands at 18 k-points): 2.7 min on 16 vCPUs (AMD EPYC).", "Together these used 3.5 vCPU-hours."]}}